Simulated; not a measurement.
{"formula": "LiNdTi2O6", "space_group": "Pmc2_1", "property": "dielectric response", "method": {"name": "r²SCAN perturbation theory, at 0 K", "program": "our DFT code", "known_error": "In our tests against measurements, in r²SCAN, electronic permittivities over 5, in transition metals' compounds, were typically 16% too high (12 crystals), and static ones from 20 to 40 were 16% off (20, mostly measured at room temperature); in oxides with 4f in the core, three electronic ones were within 7%."}, "notes": ["The indices and the reflectance, at normal incidence, hold well below the gap and above the vibrations, and the polarisability is by Clausius and Mossotti's relation. A single permittivity is a mean over directions, and the single index and the reflectance follow from the mean electronic permittivity. The principal indices are listed lowest first, and the birefringence is their spread.", "Tensors have x along a and y in the plane of a and b, and a Born tensor is that of the atom at its site's listed position, with a row for each direction of the field. An element's sites are numbered in the structure's order.", "The listed frequencies are harmonic, at Γ and transverse, with each degenerate set given once. Stability away from Γ wasn't calculated.", "The static permittivity is for a cell that keeps its shape, so it leaves out any part from a piezoelectric strain.", "The remaining notes are on the crystal's structure and ground state.", "Nd is calculated as trivalent, with its 4f electrons held in the core, so their moment and levels are left out. Its PAW file is pslibrary's, regenerated with an added f projector that was set by agreement with VASP.", "The gap in r²SCAN is usually too narrow, but the 4f levels that are left out, above all Pr's and Tb's, can really lie inside a wide gap, and make the real one narrower still."], "structure": {"cell": {"a": 7.62, "b": 5.329, "c": 5.54}, "sites": [["Li", "2a", 0, 0.2106, 0], ["Nd", "2b", 0.5, 0.2354, 0.0782], ["Ti", "4c", 0.2332, 0.2619, 0.6006], ["O", "2a", 0, 0.1521, 0.6319], ["O", "2b", 0.5, 0.3257, 0.647], ["O", "4c", 0.2135, 0.4439, 0.9342], ["O", "4c", 0.2976, 0.0398, 0.3548]], "relaxed_in": "r²SCAN", "starting_structure": "a calculated one from the Materials Project"}, "values": {"static_permittivity": 35.4, "electronic_permittivity": 5.16, "ionic_permittivity": 30.2, "refractive_index": 2.27, "principal_refractive_indices": [2.216, 2.285, 2.31], "birefringence": 0.093, "reflectance_below_the_gap": 0.151, "electronic_polarisability_Å3_per_formula_unit": 15.6, "static_permittivity_tensor": [[50.6, 0, 0], [0, 32.5, 0], [0, 0, 23.0]], "electronic_permittivity_tensor": [[5.22, 0, 0], [0, 5.33, 0], [0, 0, 4.91]], "born_charges_e": [{"site": "Li", "mean": 1.17, "tensor": [[1.19, 0, 0], [0, 1.27, -0.18], [0, 0.01, 1.04]]}, {"site": "Nd", "mean": 3.94, "tensor": [[3.51, 0, 0], [0, 4.3, -0.04], [0, -0.39, 4.02]]}, {"site": "Ti", "mean": 5.75, "tensor": [[6.11, 0.84, -0.66], [-0.51, 5.97, 0.65], [-0.14, -0.26, 5.18]]}, {"site": "O1", "mean": -2.88, "tensor": [[-5.78, 0, 0], [0, -1.51, -0.04], [0, 0.08, -1.34]]}, {"site": "O2", "mean": -2.85, "tensor": [[-3.8, 0, 0], [0, -2.47, 0.09], [0, 0.24, -2.27]]}, {"site": "O3", "mean": -2.62, "tensor": [[-1.63, 0.16, 0.03], [0.11, -3.41, -1.48], [-0.16, -1.48, -2.83]]}, {"site": "O4", "mean": -2.82, "tensor": [[-2.03, 0.3, 0.51], [0.41, -3.36, -1.32], [0.4, -1.03, -3.07]]}], "infrared_active_frequencies_cm-1": [123, 145, 157, 170, 172, 175, 205, 206, 209, 237, 259, 261, 263, 276, 290, 294, 300, 308, 311, 322, 323, 330, 349, 353, 366, 366, 377, 381, 381, 403, 434, 458, 462, 496, 498, 511, 548, 561, 567, 600, 622, 648, 764, 797], "permittivity_that_each_adds": [0.38, 0.5, 0.69, 6.99, 2.62, 0.15, 0.61, 0.02, 1.48, 0.39, 0.03, 0.32, 4.38, 0.54, 0.31, 0.19, 2.78, 0.0, 0.0, 1.41, 2.25, 1.36, 0.16, 0.05, 0.02, 0.01, 0.0, 0.17, 0.91, 0.01, 0.0, 0.01, 0.02, 0.0, 0.15, 0.07, 0.1, 0.36, 0.04, 0.45, 0.03, 0.01, 0.19, 0.03], "other_optical_frequencies_cm-1": [130, 155, 187, 260, 292, 319, 350, 368, 427, 447, 516, 584, 816], "highest_polar_longitudinal_frequency_cm-1": 872}, "measured": ["Measured on Li0.5Nd0.5TiO3 (alloy): static permittivity 82 (ceramic, microwave frequency).", "Measured on Li0.5Nd0.5TiO3 (alloy): static permittivity 75 (ceramic, microwave frequency)."], "ground_state": {"method": "r²SCAN", "program": "our DFT code", "energy_above_hull_meV_per_atom": 13, "magnetic_order_without_4f_moments": "none"}, "notes_on_the_results": {"notes": ["Of the 30.2 that the ions add to the mean permittivity, 6.99 comes from the vibration at 170 cm⁻¹ (kinetic energy 68% O and 31% Ti), 4.38 from that at 263 cm⁻¹ (79% O and 12% Ti) and 2.78 from that at 300 cm⁻¹ (65% O, 25% Ti and 10% Li). The lowest vibration that adds 0.1 or more is at 123 cm⁻¹ (63% Nd, 17% O and 17% Ti), and adds 0.38. The polar vibrations' mean frequency, weighted by what each adds and taken over inverse squares, is 217 cm⁻¹.", "The lowest optical vibration's kinetic energy is 63% Nd, 17% O and 17% Ti, and the highest one's 97% O."]}, "run_times": {"this_property": ["Our DFT code, r²SCAN DFPT Γ-point phonons, permittivity and Born charges with their ground state (20 atoms, 36 k-points, 144-point k-mesh for the field's response in a reduced basis): 8.4 min on 16 vCPUs (AMD EPYC)."]}}